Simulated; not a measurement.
{"formula": "Ca3Ni8Sn", "space_group": "R3m", "property": "magnetic ground state among collinear orders", "method": {"name": "r²SCAN", "program": "dft", "known_error": "On metals of V to Ni other than oxides and halides in our tests, it told rightly whether a magnet has a net moment or is an antiferromagnet in 82 of 96, made strong magnets' net moments 14% too large on average, and gave moments to 13 of 22 that have no magnetic order. Its competing phases and elements may have used any of our builds. Put on one zero, their energies agreed within 0.13 meV per atom in nine of ten, but about one magnetic run in fifty ended in another state."}, "notes": ["The moments are spins alone, and a site's is that within a sphere whose radius is about 0.4 of its atom's shortest bond.", "A label such as Ni1 counts that element's sites, in the structure's order.", "Moments that are too large can reverse the polarisation's sign, as they do in iron.", "The values leave out spin–orbit coupling.", "In our tests r²SCAN made most magnetic metals' net moments too large, a few by over half. A weak moment can be several times too large, and even a large one may not be real."], "caution": "Some of these results are doubtful; see the notes after them.", "structure": {"cell": {"a": 4.979, "c": 24.462}, "sites": [["Ca", "3a", 0, 0, 0], ["Ca", "3a", 0, 0, 0.1258], ["Ca", "3a", 0, 0, 0.501], ["Ni", "3a", 0, 0, 0.3126], ["Ni", "3a", 0, 0, 0.8124], ["Ni", "9b", 0.165, 0.835, 0.8985], ["Ni", "9b", 0.1696, 0.8304, 0.3939], ["Sn", "3a", 0, 0, 0.6248]], "relaxed_in": "r²SCAN", "starting_structure": "a calculated one from the Alexandria database"}, "values": {"magnetic_order": "ferromagnetic", "kind_of_order_is_decided_in_this_method": false, "net_moment_μB_per_formula_unit": 1.2, "magnetisation_T": 0.08, "site_moments_μB": {"Ni1": 0.2, "Ni2": 0.17, "Ni3": 0.17, "Ni4": 0.22}, "spin_polarisation_at_fermi_level_percent": -17, "list_of_orders": [{"order": "parallel spins", "energy_meV_per_magnetic_atom": 0}, {"order": "no moments", "energy_meV_per_magnetic_atom": 2.5}]}, "ground_state": {"method": "r²SCAN", "program": "dft", "energy_above_hull_meV_per_atom": 93}, "notes_on_the_results": {"notes": ["By their coarse meshes of k-points, the list's energies can be several meV off.", "The polarisation is averaged over about 0.1 eV, and is negative since it favours the minority spin.", "The magnetic order is undecided, since the lowest states are too close to rank with confidence. One of them has no moments, and the values are for another. DFT often gives a metal weak moments that the real one lacks, so this one's may not be real.", "This is the lowest state found from eight collinear starts. The list's distances and energies, per Ni, are from rougher runs with fewer k-points, on the structure relaxed from parallel spins. With the full k-points, and relaxed only where that promised a gain, the best other state lies 1.9 meV per Ni higher.", "Its states at the Fermi level have no value with spin–orbit coupling, since the ground state and the further runs with it and without it don't all have the same net moment, which may or may not be the coupling's doing."]}}